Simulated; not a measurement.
{"series": "The cleavage of hcp Mg", "what_changes": "the plane", "about": "These values are gathered from the members' own records, and the series may have further members that aren't given here. A pair of members is compared in the methods that have both. The methods disagree on it if two put it in opposite orders, each by more than any stated margin, and it's otherwise too close to tell if one is within that margin. Signs are counted likewise. A percentage is null where the mean size is within the margin. Agreement between methods doesn't show that they're right.", "quantities": [{"quantity": "the lowest relaxed work of separation, in J/m²", "methods_and_checks": ["The work of separation is the energy to part the crystal at a cut, per unit area, and so is the sum of the two new faces' energies. The rigid one moves the two sides apart with no atom relaxed, and the traction is its slope with the opening. r²SCAN relaxed a member in VASP 6.6.1 (a patched build), and any other functional is a single point on its structures, strained to its own lattice but for HSE06 and r²SCAN+rVV10. The main method missed its check against published measurements, most of them taken from abstracts or at second hand: Griffith's toughness was off by 64% (1.3 MPa√m) at the median of 12 measured planes of metallic crystals, and too low in 9, as plastic flow adds to the real one, and the order was right in 60% of the pairs whose measurements differ by over 30%. The plane of lowest toughness was one that is seen to cleave most readily in 36 of 47 crystals."], "members": [{"member": "(0 0 0 1)", "r2SCAN": 1.217, "PBEsol": 1.229, "RPBE": 0.986, "r2SCAN+rVV10": 1.382}, {"member": "(1 0 -1 0)", "r2SCAN": 1.419, "PBEsol": 1.418, "RPBE": 1.162, "r2SCAN+rVV10": 1.586}, {"member": "(1 0 -1 1)", "r2SCAN": 1.44, "PBEsol": 1.432, "RPBE": 1.185, "r2SCAN+rVV10": 1.604}, {"member": "(0 1 -1 2)", "r2SCAN": 1.57, "PBEsol": 1.564, "RPBE": 1.285, "r2SCAN+rVV10": 1.748}, {"member": "(1 1 -2 0)", "r2SCAN": 1.623, "PBEsol": 1.611, "RPBE": 1.333, "r2SCAN+rVV10": 1.796}], "agreement": {"margin": 0.03, "all methods": {"on_each_member's_sign": {"agree": 5, "disagree": 0}, "on_each_pair's_order": {"agree": 9, "disagree": 0, "too_close_to_tell": 1}}, "PBEsol against r2SCAN": {"on_each_member's_sign": {"agree": 5, "disagree": 0}, "on_each_pair's_order": {"agree": 9, "disagree": 0, "too_close_to_tell": 1}, "mean_difference": -0.003, "mean_absolute_difference_as_percent_of_the_mean_size": 0.5, "mean_absolute_difference_in_changes_between_members_as_percent_of_their_mean_size": 5.7}, "RPBE against r2SCAN": {"on_each_member's_sign": {"agree": 5, "disagree": 0}, "on_each_pair's_order": {"agree": 9, "disagree": 0, "too_close_to_tell": 1}, "mean_difference": -0.264, "mean_absolute_difference_as_percent_of_the_mean_size": 18.1, "mean_absolute_difference_in_changes_between_members_as_percent_of_their_mean_size": 15.4}, "r2SCAN+rVV10 against r2SCAN": {"on_each_member's_sign": {"agree": 5, "disagree": 0}, "on_each_pair's_order": {"agree": 9, "disagree": 0, "too_close_to_tell": 1}, "mean_difference": 0.169, "mean_absolute_difference_as_percent_of_the_mean_size": 11.7, "mean_absolute_difference_in_changes_between_members_as_percent_of_their_mean_size": 3.7}}}, {"quantity": "the rigid work of separation, in J/m²", "methods_and_checks": ["The work of separation is the energy to part the crystal at a cut, per unit area, and so is the sum of the two new faces' energies. The rigid one moves the two sides apart with no atom relaxed, and the traction is its slope with the opening. r²SCAN relaxed a member in VASP 6.6.1 (a patched build), and any other functional is a single point on its structures, strained to its own lattice but for HSE06 and r²SCAN+rVV10. The main method missed its check against published measurements, most of them taken from abstracts or at second hand: Griffith's toughness was off by 64% (1.3 MPa√m) at the median of 12 measured planes of metallic crystals, and too low in 9, as plastic flow adds to the real one, and the order was right in 60% of the pairs whose measurements differ by over 30%. The plane of lowest toughness was one that is seen to cleave most readily in 36 of 47 crystals."], "members": [{"member": "(0 0 0 1)", "r2SCAN": 1.22, "PBEsol": 1.232, "RPBE": 0.988, "r2SCAN+rVV10": 1.385}, {"member": "(1 0 -1 0)", "r2SCAN": 1.441, "PBEsol": 1.437, "RPBE": 1.182, "r2SCAN+rVV10": 1.606}, {"member": "(1 0 -1 1)", "r2SCAN": 1.448, "PBEsol": 1.438, "RPBE": 1.192, "r2SCAN+rVV10": 1.611}, {"member": "(0 1 -1 2)", "r2SCAN": 1.604, "PBEsol": 1.586, "RPBE": 1.309, "r2SCAN+rVV10": 1.774}, {"member": "(1 1 -2 0)", "r2SCAN": 1.697, "PBEsol": 1.658, "RPBE": 1.393, "r2SCAN+rVV10": 1.859}], "agreement": {"margin": 0.03, "all methods": {"on_each_member's_sign": {"agree": 5, "disagree": 0}, "on_each_pair's_order": {"agree": 9, "disagree": 0, "too_close_to_tell": 1}}, "PBEsol against r2SCAN": {"on_each_member's_sign": {"agree": 5, "disagree": 0}, "on_each_pair's_order": {"agree": 9, "disagree": 0, "too_close_to_tell": 1}, "mean_difference": -0.0118, "mean_absolute_difference_as_percent_of_the_mean_size": 1.1, "mean_absolute_difference_in_changes_between_members_as_percent_of_their_mean_size": 10.4}, "RPBE against r2SCAN": {"on_each_member's_sign": {"agree": 5, "disagree": 0}, "on_each_pair's_order": {"agree": 9, "disagree": 0, "too_close_to_tell": 1}, "mean_difference": -0.269, "mean_absolute_difference_as_percent_of_the_mean_size": 18.2, "mean_absolute_difference_in_changes_between_members_as_percent_of_their_mean_size": 16.4}, "r2SCAN+rVV10 against r2SCAN": {"on_each_member's_sign": {"agree": 5, "disagree": 0}, "on_each_pair's_order": {"agree": 9, "disagree": 0, "too_close_to_tell": 1}, "mean_difference": 0.165, "mean_absolute_difference_as_percent_of_the_mean_size": 11.1, "mean_absolute_difference_in_changes_between_members_as_percent_of_their_mean_size": 1.6}}}, {"quantity": "the peak of the rigid traction, in GPa", "methods_and_checks": ["The work of separation is the energy to part the crystal at a cut, per unit area, and so is the sum of the two new faces' energies. The rigid one moves the two sides apart with no atom relaxed, and the traction is its slope with the opening. r²SCAN relaxed a member in VASP 6.6.1 (a patched build), and any other functional is a single point on its structures, strained to its own lattice but for HSE06 and r²SCAN+rVV10. The main method missed its check against published measurements, most of them taken from abstracts or at second hand: Griffith's toughness was off by 64% (1.3 MPa√m) at the median of 12 measured planes of metallic crystals, and too low in 9, as plastic flow adds to the real one, and the order was right in 60% of the pairs whose measurements differ by over 30%. The plane of lowest toughness was one that is seen to cleave most readily in 36 of 47 crystals."], "members": [{"member": "(0 0 0 1)", "r2SCAN": 7.74, "PBEsol": 6.96, "RPBE": 6.2, "r2SCAN+rVV10": 7.95}, {"member": "(1 0 -1 0)", "r2SCAN": 8.22, "PBEsol": 7.44, "RPBE": 6.67, "r2SCAN+rVV10": 8.42}, {"member": "(1 0 -1 1)", "r2SCAN": 8.39, "PBEsol": 7.63, "RPBE": 6.84, "r2SCAN+rVV10": 8.59}, {"member": "(0 1 -1 2)", "r2SCAN": 8.51, "PBEsol": 7.62, "RPBE": 6.83, "r2SCAN+rVV10": 8.71}, {"member": "(1 1 -2 0)", "r2SCAN": 8.44, "PBEsol": 7.6, "RPBE": 6.83, "r2SCAN+rVV10": 8.64}], "agreement": {"margin": 0.3, "all methods": {"on_each_member's_sign": {"agree": 5, "disagree": 0}, "on_each_pair's_order": {"agree": 4, "disagree": 0, "too_close_to_tell": 6}}, "PBEsol against r2SCAN": {"on_each_member's_sign": {"agree": 5, "disagree": 0}, "on_each_pair's_order": {"agree": 4, "disagree": 0, "too_close_to_tell": 6}, "mean_difference": -0.81, "mean_absolute_difference_as_percent_of_the_mean_size": 9.8, "mean_absolute_difference_in_changes_between_members_as_percent_of_their_mean_size": 18.2}, "RPBE against r2SCAN": {"on_each_member's_sign": {"agree": 5, "disagree": 0}, "on_each_pair's_order": {"agree": 4, "disagree": 0, "too_close_to_tell": 6}, "mean_difference": -1.59, "mean_absolute_difference_as_percent_of_the_mean_size": 19.2, "mean_absolute_difference_in_changes_between_members_as_percent_of_their_mean_size": 19.3}, "r2SCAN+rVV10 against r2SCAN": {"on_each_member's_sign": {"agree": 5, "disagree": 0}, "on_each_pair's_order": {"agree": 4, "disagree": 0, "too_close_to_tell": 6}, "mean_difference": 0.202, "mean_absolute_difference_as_percent_of_the_mean_size": 2.4, "mean_absolute_difference_in_changes_between_members_as_percent_of_their_mean_size": 1.1}}}, {"quantity": "Griffith's toughness at its least, in MPa√m", "methods_and_checks": ["The work of separation is the energy to part the crystal at a cut, per unit area, and so is the sum of the two new faces' energies. The rigid one moves the two sides apart with no atom relaxed, and the traction is its slope with the opening. r²SCAN relaxed a member in VASP 6.6.1 (a patched build), and any other functional is a single point on its structures, strained to its own lattice but for HSE06 and r²SCAN+rVV10. The main method missed its check against published measurements, most of them taken from abstracts or at second hand: Griffith's toughness was off by 64% (1.3 MPa√m) at the median of 12 measured planes of metallic crystals, and too low in 9, as plastic flow adds to the real one, and the order was right in 60% of the pairs whose measurements differ by over 30%. The plane of lowest toughness was one that is seen to cleave most readily in 36 of 47 crystals."], "members": [{"member": "(0 0 0 1)", "r2SCAN": 0.282}, {"member": "(1 0 -1 0)", "r2SCAN": 0.291}, {"member": "(1 0 -1 1)", "r2SCAN": 0.292}, {"member": "(0 1 -1 2)", "r2SCAN": 0.308}, {"member": "(1 1 -2 0)", "r2SCAN": 0.311}]}]}